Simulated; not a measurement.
{"subject": "A step of wet etching: the Si–C bond of SiF₃–CH₃, attacked in water by water, with 1 further water molecule", "context": "The cluster is a free molecule that stands for one site of a low-k organosilicate, with no lattice to hold it. The etchant is met in rinses and every aqueous bath. Clusters and etchants are crossed systematically, so this needn't be a workable etch, and one step's rate isn't a film's etch rate.", "cluster_smiles": "F[Si:1](F)(F)[CH3:2]", "etchant_smiles": "[OH2:3]", "numbered_atoms": "1 is the centre, 2 leaves it, and 3 or an atom like it attacks. Protons on N, O, S and halogens are free to move, so the names are of the starting forms.", "total_charge": 0, "method": {"search": "A learned potential (OrbMol-v2), with a correction for the solvent that we fitted to DFT, searched at random for the complexes, intermediates and saddles, with protons passing directly or by way of the other molecules. It kept only paths on which the named etchant breaks the named bond, though a water may bind the centre too, and which leave the cluster's other bonds whole. So an attack by another of the molecules, on another bond or on a capping group may be faster. Most of that search ran on a quicker network that we taught to copy the potential, which then refined the lowest. All structures are closed shells, so no path by way of radicals, or of the solid's own electrons and holes, was searched.", "structures_and_vibrations": "B3LYP-D4 in PySCF, in a C-PCM continuum of water with SMD's radii (but at least 2 Å for metals), then converged the lowest candidates, followed each saddle downhill to both its ends by relaxations in short steps, and gave the vibrations, by differences of its forces. Its basis is def2-SVP on H to F, and def2-TZVP on heavier atoms without the main groups' f functions, with diffuse functions on N, chalcogens and halogens. Every structure, vibration and energy here is from DFT or beyond. ", "energies": "Final energies are single points by PySCF, in the def2-TZVPD basis with density fitting, in SMD's continuum of water at 25 °C, with SMD18's radii for Br and I and at least 2 Å for each metal. Elements past Kr have def2's scalar-relativistic core potentials, and there is no other relativity, no spin–orbit coupling and no counterpoise correction. The second continuum is C-PCM, with 1.2 times the van der Waals radii (1.32 Å for H, and at least 2.4 Å for metals) and no surface tensions. The values in a vacuum are on the same structures. There most ions with two or more negative charges don't bind their last electrons, which only the basis holds in. CCSD(T) is a composite estimate of its basis limit in a vacuum, with ωB97M-V's solvation energy added: Hartree–Fock in quadruple zeta, MP2's correlation extrapolated from triple and quadruple zeta (both by PySCF), and Psi4's DLPNO-CCSD(T) less its local MP2 in triple zeta, with its normal cut-offs, but for a tight one on pairs and looser ones on triples. The bases are jun-cc-pV(n+d)Z for H, B to F and Al to Cl, cc-pwCVnZ for the d block, and aug-cc-pwCVnZ less its highest diffuse shell for the heavier p block, with core potentials from Cu on. The d block's outer cores and the heavier p block's d shells are correlated, and other cores are frozen. On 14 small reactions of ours, the local approximation was 0.014 eV (0.6% of their mean size) from canonical CCSD(T) on average, and at most 0.04 eV (3%), and bound every complex a little too weakly.", "charges_and_bond_orders": "Charges, Wiberg's bond orders (both in intrinsic atomic orbitals) and frontier levels are ωB97M-V's in SMD. Atoms are numbered by their lines in that point's own structure, and angles are in degrees.", "free_energies": "A free energy adds to each method's energy the zero-point and thermal terms of a rigid rotor and harmonic oscillator, with Grimme's free-rotor entropy for soft modes, at 1 mol/L. Each state is the lowest arrangement that was found for it, with no symmetry number or entropy of conformers, so values are for one bond. Changes of conformer and of hydrogen bonds, the moves of protons away from an intermediate's centre or within the reactants' and products' complexes, and a metal's uptake of water are all taken to be fast.", "barriers_and_rates": "The barrier is the largest rise in free energy along the path, from the separate reactants, their complex, or any intermediate that is reached before that rise's top. B3LYP-D4, with estimated thermal terms, judges which minima off the path are so reached. But where such a minimum seemed deep enough to raise the barrier, and its way in lay within about 30 kJ/mol of that top, ωB97M-V at 25 °C settles it for all methods. Every method's barrier is along the path that is lowest by ωB97M-V, which needn't be its own lowest. Rates are Eyring's, with no tunnelling or recrossing. The continuum is that of pure water at 25 °C at every temperature, which is a rough stand-in for a hot or concentrated bath, and its own entropy is counted in the energy. Bringing molecules together costs a gas's entropy here, so a barrier from the separate reactants probably grows too fast with temperature, by roughly 15 kJ/mol in 100 K, and these rates give no reliable activation energy."}, "known_errors": "These calculations missed their check against measurements, in every method. On 31 measured rates of molecules in water, ωB97M-V's barriers are 13 kJ/mol (17%) off on average, which is over a hundredfold in rate. It orders 49 of 53 clearly different pairs of molecules' rates rightly, but its differences are about as far off as the measured ones are large. Against 19 etch rates of Si, Ge and their compounds, each taken as one site's barrier, it's 27 kJ/mol (30%) off, and orders only 16 of 21 clear pairs rightly, so it doesn't predict selectivities. Its 22 activation energies are 30 kJ/mol (51%) too low on average. No molecule tested an oxidation, fluoride's attack on Si, or any bond of Si or Ge but Si–O, and nothing tested HfO₂, ZrO₂, a low-k film or any III–V compound but AlN. In our own tests, three new searches in place of the one, with an earlier and less thorough way of following them up, moved 102 barriers by 4 kJ/mol (6%) on average, 13 of them by over 10, and by at most 26. Converging and vibrating the structures again in a triple-zeta basis on every atom moved 21 smaller cases' barriers by 1.2 kJ/mol (1.4%) on average, and by at most 4. The forces leave out the grid's response. Adding it, on a finer grid, moved 34 structures' free energies by 0.3 kJ/mol on average (0.4% of a typical barrier), and by at most 3.", "separate_reactants": {"about": "The zero of every level is the cluster alone at 1 mol/L, and the etchant together with its waters at 27.7 mol/L, which is pure water's 55.3 shared among such clusters, each in the continuum.", "cluster": {"centre": "Si2", "centre's_charge": 2.04, "centre's_neighbours": [{"atoms": "Si2–C1", "group": "CH₃, which leaves", "length_ang": 1.815, "bond_order": 0.85, "charge": -0.97}, {"atoms": "Si2–F3", "group": "F", "length_ang": 1.599, "bond_order": 0.65, "charge": -0.57, "hydrogen_bonds_accepted": 0, "angle_from_the_leaving_atom": 113}, {"atoms": "Si2–F4", "group": "F", "length_ang": 1.599, "bond_order": 0.65, "charge": -0.57, "hydrogen_bonds_accepted": 0, "angle_from_the_leaving_atom": 113}, {"atoms": "Si2–F5", "group": "F", "length_ang": 1.599, "bond_order": 0.65, "charge": -0.57, "hydrogen_bonds_accepted": 0, "angle_from_the_leaving_atom": 113}], "highest_filled_eV": -12.514, "lowest_empty_eV": 0.85}, "etchant_with_its_waters": {"molecules": "2 H₂O", "highest_filled_eV": -11.431}}, "mechanism": "associative: the centre takes a new group, and the bond breaks afterwards", "lowest_path_found": [{"point": "the reactants' complex", "molecules": "SiCH₃F₃ + 2 H₂O", "free_energy_at_25_C_kJ_per_mol": {"ωB97M-V": 20.6, "PBE0-D3(BJ)": 21.6, "r²SCAN-D4": 19.2, "LC-ωPBE-D3(BJ)": 22.4, "CCSD(T)": 21.7, "ωB97M-V in C-PCM": 23.3}, "energy_without_thermal_terms_by_ωB97M-V_kJ_per_mol": -11.1, "centre": "Si2", "centre's_charge": 2.02, "centre's_neighbours": [{"atoms": "Si2–C5", "group": "CH₃, which leaves", "length_ang": 1.816, "bond_order": 0.85, "charge": -0.96}, {"atoms": "Si2–F1", "group": "F", "length_ang": 1.598, "bond_order": 0.65, "charge": -0.57, "hydrogen_bonds_accepted": 0, "angle_from_the_leaving_atom": 115}, {"atoms": "Si2–F3", "group": "F", "length_ang": 1.605, "bond_order": 0.65, "charge": -0.58, "hydrogen_bonds_accepted": 0, "angle_from_the_leaving_atom": 111}, {"atoms": "Si2–F4", "group": "F", "length_ang": 1.599, "bond_order": 0.65, "charge": -0.57, "hydrogen_bonds_accepted": 0, "angle_from_the_leaving_atom": 115}]}, {"point": "saddle 1", "what": "Between the two ends of its descents, Si2–O7 forms.", "unstable_mode_per_cm": "119i", "that_mode_mostly_changes": ["Si2–O7"], "free_energy_at_25_C_kJ_per_mol": {"ωB97M-V": 33.3, "PBE0-D3(BJ)": 36.6, "r²SCAN-D4": 32.6, "LC-ωPBE-D3(BJ)": 37.2, "CCSD(T)": 39.1, "ωB97M-V in C-PCM": 33.5}, "energy_without_thermal_terms_by_ωB97M-V_kJ_per_mol": -11.2, "centre": "Si2", "centre's_charge": 1.97, "centre's_neighbours": [{"atoms": "Si2–C5", "group": "CH₃, which leaves", "length_ang": 1.838, "bond_order": 0.83, "charge": -0.94}, {"atoms": "Si2–F1", "group": "F", "length_ang": 1.614, "bond_order": 0.63, "charge": -0.58, "hydrogen_bonds_accepted": 0, "angle_from_the_leaving_atom": 121}, {"atoms": "Si2–F3", "group": "F", "length_ang": 1.615, "bond_order": 0.63, "charge": -0.58, "hydrogen_bonds_accepted": 0, "angle_from_the_leaving_atom": 120}, {"atoms": "Si2–F4", "group": "F", "length_ang": 1.644, "bond_order": 0.58, "charge": -0.61, "hydrogen_bonds_accepted": 0, "angle_from_the_leaving_atom": 103}, {"atoms": "Si2–O7", "group": "OH₂", "length_ang": 2.268, "bond_order": 0.22, "charge": -0.74, "hydrogen_bonds_accepted": 0, "angle_from_the_leaving_atom": 83}], "other_imaginary_modes_counted_as_real_per_cm": ["101i"]}, {"point": "intermediate 1", "what": "an adduct", "molecules": "SiCH₅OF₃ + H₂O", "free_energy_at_25_C_kJ_per_mol": {"ωB97M-V": 31.2, "PBE0-D3(BJ)": 33.2, "r²SCAN-D4": 29.3, "LC-ωPBE-D3(BJ)": 32.8, "CCSD(T)": 37.7, "ωB97M-V in C-PCM": 32.3}, "energy_without_thermal_terms_by_ωB97M-V_kJ_per_mol": -13.7, "centre": "Si2", "centre's_charge": 1.95, "centre's_neighbours": [{"atoms": "Si2–C5", "group": "CH₃, which leaves", "length_ang": 1.847, "bond_order": 0.81, "charge": -0.94}, {"atoms": "Si2–F1", "group": "F", "length_ang": 1.628, "bond_order": 0.61, "charge": -0.59, "hydrogen_bonds_accepted": 0, "angle_from_the_leaving_atom": 123}, {"atoms": "Si2–F3", "group": "F", "length_ang": 1.627, "bond_order": 0.62, "charge": -0.59, "hydrogen_bonds_accepted": 0, "angle_from_the_leaving_atom": 121}, {"atoms": "Si2–F4", "group": "F", "length_ang": 1.668, "bond_order": 0.56, "charge": -0.63, "hydrogen_bonds_accepted": 0, "angle_from_the_leaving_atom": 99}, {"atoms": "Si2–O7", "group": "OH₂", "length_ang": 2.027, "bond_order": 0.33, "charge": -0.71, "hydrogen_bonds_accepted": 0, "angle_from_the_leaving_atom": 87}]}, {"point": "saddle 2", "what": "Between the two ends of its descents, Si2–C5 breaks, H11 moves from O6 to O7 and H13 moves from O7 to C5.", "unstable_mode_per_cm": "1224i", "that_mode_mostly_changes": ["O7–H13", "C5–H13"], "free_energy_at_25_C_kJ_per_mol": {"ωB97M-V": 163.8, "PBE0-D3(BJ)": 157.9, "r²SCAN-D4": 144.0, "LC-ωPBE-D3(BJ)": 160.8, "CCSD(T)": 178.6, "ωB97M-V in C-PCM": 171.8}, "energy_without_thermal_terms_by_ωB97M-V_kJ_per_mol": 119.9, "centre": "Si2", "centre's_charge": 1.98, "centre's_neighbours": [{"atoms": "Si2–C5", "group": "CH₄, which leaves", "length_ang": 2.012, "bond_order": 0.47, "charge": -0.91}, {"atoms": "Si2–F1", "group": "F", "length_ang": 1.636, "bond_order": 0.61, "charge": -0.59, "hydrogen_bonds_accepted": 0, "angle_from_the_leaving_atom": 116}, {"atoms": "Si2–F3", "group": "F", "length_ang": 1.687, "bond_order": 0.52, "charge": -0.64, "hydrogen_bonds_accepted": 0, "angle_from_the_leaving_atom": 86}, {"atoms": "Si2–F4", "group": "F", "length_ang": 1.677, "bond_order": 0.52, "charge": -0.64, "hydrogen_bonds_accepted": 0, "angle_from_the_leaving_atom": 87}, {"atoms": "Si2–O6", "group": "OH", "length_ang": 1.661, "bond_order": 0.73, "charge": -0.91, "hydrogen_bonds_accepted": 0, "angle_from_the_leaving_atom": 126}], "other_changing_bonds": [{"atoms": "C5–H13", "length_ang": 1.351, "bond_order": 0.43}, {"atoms": "O7–H13", "length_ang": 1.296, "bond_order": 0.34}]}, {"point": "the products' complex", "molecules": "SiHOF₃ + CH₄ + H₂O", "free_energy_at_25_C_kJ_per_mol": {"ωB97M-V": -63.1, "PBE0-D3(BJ)": -60.7, "r²SCAN-D4": -72.0, "LC-ωPBE-D3(BJ)": -59.0, "CCSD(T)": -64.8, "ωB97M-V in C-PCM": -66.2}, "energy_without_thermal_terms_by_ωB97M-V_kJ_per_mol": -94.6, "centre": "Si2", "centre's_charge": 2.13, "centre's_neighbours": [{"atoms": "Si2–C5", "group": "CH₄, which leaves", "length_ang": 3.752, "bond_order": 0, "charge": -0.68}, {"atoms": "Si2–F1", "group": "F", "length_ang": 1.59, "bond_order": 0.65, "charge": -0.57, "hydrogen_bonds_accepted": 0}, {"atoms": "Si2–F3", "group": "F", "length_ang": 1.59, "bond_order": 0.65, "charge": -0.57, "hydrogen_bonds_accepted": 0}, {"atoms": "Si2–F4", "group": "F", "length_ang": 1.59, "bond_order": 0.65, "charge": -0.57, "hydrogen_bonds_accepted": 0}, {"atoms": "Si2–O7", "group": "OH", "length_ang": 1.579, "bond_order": 0.87, "charge": -0.94, "hydrogen_bonds_accepted": 0}]}], "barrier": {"at_25_C_kJ_per_mol": {"ωB97M-V": 163.8, "PBE0-D3(BJ)": 157.9, "r²SCAN-D4": 144.0, "LC-ωPBE-D3(BJ)": 160.8, "CCSD(T)": 178.6, "ωB97M-V in C-PCM": 171.8}, "range_over_the_methods_kJ_per_mol": 34.6, "that_range_as_percent_of_ωB97M-V's_barrier": 21, "by_ωB97M-V_it_runs": "from the separate reactants to saddle 2", "its_parts_by_ωB97M-V_kJ_per_mol": {"energy_in_a_vacuum": 158.3, "the_continuum": -38.3, "zero_point_energy": 2.3, "thermal_enthalpy": -5.4, "minus_T_times_entropy": 47.0}, "the_same_rise_by_the_structures'_B3LYP-D4_kJ_per_mol": 172.1}, "rates": [{"celsius": 25, "barrier_by_ωB97M-V_kJ_per_mol": 163.8, "log10_of_the_rate_per_second_in_pure_water": {"ωB97M-V": -15.9, "PBE0-D3(BJ)": -14.9, "r²SCAN-D4": -12.4, "LC-ωPBE-D3(BJ)": -15.4, "CCSD(T)": -18.5, "ωB97M-V in C-PCM": -17.3}}, {"celsius": 80, "barrier_by_ωB97M-V_kJ_per_mol": 172.5, "log10_of_the_rate_per_second_in_pure_water": {"ωB97M-V": -12.6, "PBE0-D3(BJ)": -11.8, "r²SCAN-D4": -9.7, "LC-ωPBE-D3(BJ)": -12.2, "CCSD(T)": -14.8, "ωB97M-V in C-PCM": -13.8}}, {"celsius": 160, "barrier_by_ωB97M-V_kJ_per_mol": 185.1, "log10_of_the_rate_per_second_in_pure_water": {"ωB97M-V": -9.4, "PBE0-D3(BJ)": -8.7, "r²SCAN-D4": -7.0, "LC-ωPBE-D3(BJ)": -9.0, "CCSD(T)": -11.2, "ωB97M-V in C-PCM": -10.3}}], "another_path": {"mechanism": "associative: the centre takes a new group, and the bond breaks afterwards", "points": ["the reactants' complex", "saddle 1", "intermediate 1", {"point": "saddle 3", "what": "Between the two ends of its descents, H14 moves from O7 to O6.", "unstable_mode_per_cm": "46i", "that_mode_mostly_changes": ["O7–H14"], "free_energy_at_25_C_kJ_per_mol": {"ωB97M-V": 69.6, "PBE0-D3(BJ)": 71.7, "r²SCAN-D4": 64.3, "LC-ωPBE-D3(BJ)": 70.0, "CCSD(T)": 81.7, "ωB97M-V in C-PCM": 80.5}, "energy_without_thermal_terms_by_ωB97M-V_kJ_per_mol": 23.9, "centre": "Si2", "centre's_charge": 1.91, "centre's_neighbours": [{"atoms": "Si2–C5", "group": "CH₃, which leaves", "length_ang": 1.858, "bond_order": 0.79, "charge": -0.94}, {"atoms": "Si2–F1", "group": "F", "length_ang": 1.699, "bond_order": 0.52, "charge": -0.65, "hydrogen_bonds_accepted": 0, "angle_from_the_leaving_atom": 97}, {"atoms": "Si2–F3", "group": "F", "length_ang": 1.89, "bond_order": 0.34, "charge": -0.57, "hydrogen_bonds_accepted": 1, "angle_from_the_leaving_atom": 88}, {"atoms": "Si2–F4", "group": "F", "length_ang": 1.641, "bond_order": 0.6, "charge": -0.6, "hydrogen_bonds_accepted": 0, "angle_from_the_leaving_atom": 118}, {"atoms": "Si2–O7", "group": "OH", "length_ang": 1.668, "bond_order": 0.73, "charge": -0.92, "hydrogen_bonds_accepted": 0, "angle_from_the_leaving_atom": 124}], "other_changing_bonds": [{"atoms": "O7–H14", "length_ang": 2.571, "bond_order": 0}]}, {"point": "intermediate 2", "what": "an adduct", "molecules": "SiCH₄OF₃⁻ + H₃O⁺", "free_energy_at_25_C_kJ_per_mol": {"ωB97M-V": 65.2, "PBE0-D3(BJ)": 66.9, "r²SCAN-D4": 59.7, "LC-ωPBE-D3(BJ)": 65.1, "CCSD(T)": 77.8, "ωB97M-V in C-PCM": 78.1}, "energy_without_thermal_terms_by_ωB97M-V_kJ_per_mol": 24.2, "centre": "Si2", "centre's_charge": 1.91, "centre's_neighbours": [{"atoms": "Si2–C5", "group": "CH₃, which leaves", "length_ang": 1.857, "bond_order": 0.79, "charge": -0.94}, {"atoms": "Si2–F1", "group": "F", "length_ang": 1.641, "bond_order": 0.6, "charge": -0.6, "hydrogen_bonds_accepted": 0, "angle_from_the_leaving_atom": 118}, {"atoms": "Si2–F3", "group": "F", "length_ang": 1.696, "bond_order": 0.52, "charge": -0.65, "hydrogen_bonds_accepted": 0, "angle_from_the_leaving_atom": 98}, {"atoms": "Si2–F4", "group": "F", "length_ang": 1.903, "bond_order": 0.33, "charge": -0.57, "hydrogen_bonds_accepted": 1, "angle_from_the_leaving_atom": 87}, {"atoms": "Si2–O6", "group": "OH", "length_ang": 1.665, "bond_order": 0.73, "charge": -0.92, "hydrogen_bonds_accepted": 0, "angle_from_the_leaving_atom": 124}], "imaginary_modes_counted_as_real_per_cm": ["77i", "4i"]}, {"point": "saddle 4", "what": "Between the two ends of its descents, Si2–O7 forms, Si2–C5 breaks and H14 moves from O7 to C5.", "unstable_mode_per_cm": "1222i", "that_mode_mostly_changes": ["O7–H14", "C5–H14"], "free_energy_at_25_C_kJ_per_mol": {"ωB97M-V": 164.2, "PBE0-D3(BJ)": 158.5, "r²SCAN-D4": 144.7, "LC-ωPBE-D3(BJ)": 161.0, "CCSD(T)": 178.8, "ωB97M-V in C-PCM": 174.5}, "energy_without_thermal_terms_by_ωB97M-V_kJ_per_mol": 121.9, "centre": "Si2", "centre's_charge": 1.98, "centre's_neighbours": [{"atoms": "Si2–C5", "group": "CH₄, which leaves", "length_ang": 2.014, "bond_order": 0.48, "charge": -0.91}, {"atoms": "Si2–F1", "group": "F", "length_ang": 1.678, "bond_order": 0.52, "charge": -0.64, "hydrogen_bonds_accepted": 0, "angle_from_the_leaving_atom": 86}, {"atoms": "Si2–F3", "group": "F", "length_ang": 1.638, "bond_order": 0.6, "charge": -0.6, "hydrogen_bonds_accepted": 0, "angle_from_the_leaving_atom": 114}, {"atoms": "Si2–F4", "group": "F", "length_ang": 1.689, "bond_order": 0.52, "charge": -0.64, "hydrogen_bonds_accepted": 0, "angle_from_the_leaving_atom": 87}, {"atoms": "Si2–O6", "group": "OH", "length_ang": 1.657, "bond_order": 0.74, "charge": -0.91, "hydrogen_bonds_accepted": 0, "angle_from_the_leaving_atom": 129}, {"atoms": "Si2–O7", "group": "OH₂", "length_ang": 3.082, "bond_order": 0, "charge": -0.63, "hydrogen_bonds_accepted": 1, "angle_from_the_leaving_atom": 57}], "other_changing_bonds": [{"atoms": "C5–H14", "length_ang": 1.354, "bond_order": 0.42}, {"atoms": "O7–H14", "length_ang": 1.288, "bond_order": 0.35}]}, "the products' complex"], "barrier_at_25_C_kJ_per_mol": {"ωB97M-V": 164.2, "PBE0-D3(BJ)": 158.5, "r²SCAN-D4": 144.7, "LC-ωPBE-D3(BJ)": 161.0, "CCSD(T)": 178.8, "ωB97M-V in C-PCM": 174.5}}, "net_reaction": {"about": "That bond's reaction with the neutral reagent, between separate molecules in the continuum with no explicit water, each at 1 mol/L but for water, which is pure. Against eight measured equilibria, ωB97M-V's net reactions are 28 kJ/mol (109%) too favourable for the four in which HF replaces a borate's OH, and 6 (47%) off on average for the rest.", "smiles": "C[Si](F)(F)F + O >> C + O[Si](F)(F)F", "free_energy_at_25_C_kJ_per_mol": {"ωB97M-V": -81.3, "PBE0-D3(BJ)": -76.2, "r²SCAN-D4": -86.6, "LC-ωPBE-D3(BJ)": -76.2, "CCSD(T)": -84.9, "ωB97M-V in C-PCM": -90.8}, "energy_without_thermal_terms_by_ωB97M-V_kJ_per_mol": -70.7}, "other_saddles_or_held_points": {"about": "These are the structures' own B3LYP-D4 energies, with no thermal terms, above the reactants' complex. None is on the paths above.", "list": [{"between": ["the reactants' complex", "an adduct"], "is_a_saddle": true, "energy_kJ_per_mol": 34.6, "changing_bonds_ang": ["Si–O 2.25", "Si–O 2.22"]}, {"between": ["intermediate 2", "a side reaction's product"], "is_a_saddle": true, "energy_kJ_per_mol": 36.1, "changing_bonds_ang": ["Si–F 1.99", "F–H 1.20", "O–H 1.15"]}, {"between": ["the products' complex", "an adduct"], "is_a_saddle": true, "energy_kJ_per_mol": 167.3, "changing_bonds_ang": ["Si–C 2.11", "C–H 1.39", "O–H 1.25"]}]}, "starts_in_the_search": 36530, "doubts": ["Some of these results are doubtful; see the notes after them."], "series": ["Si–CH₃, with OH or F on the centre, in which what changes is the number of F groups on the centre", "SiF₃ bound to an organic group, in which what changes is the group that leaves", "SiF₃ bound to a bridging C, in which what changes is the group that leaves", "SiF₃–CH₃ with each etchant"], "structures_ang": {"the separate cluster": ["C -0.373 -0.771 -0.523", "Si 0.302 0.623 0.422", "F 0.434 0.323 1.987", "F 1.766 1.061 -0.048", "F -0.587 1.948 0.321", "H 0.281 -1.651 -0.417", "H -0.444 -0.506 -1.590", "H -1.378 -1.027 -0.152"], "the reactants' complex": ["F -0.836 -0.530 1.624", "Si 0.086 0.765 1.463", "F 0.647 1.028 2.943", "F -0.906 1.990 1.194", "C 1.437 0.610 0.260", "O -1.558 0.041 -1.228", "O -0.075 -2.332 -1.247", "H 2.041 -0.282 0.493", "H 2.085 1.498 0.320", "H 1.042 0.519 -0.760", "H -1.641 0.436 -2.110", "H -2.472 -0.126 -0.950", "H -0.585 -1.491 -1.241", "H 0.737 -2.127 -0.762"], "saddle 1": ["F -0.801 1.287 2.184", "Si 0.373 1.024 1.107", "F 1.346 -0.182 1.562", "F 1.346 2.250 1.609", "C 0.137 1.400 -0.677", "O 0.100 -2.360 -1.179", "O -1.021 -0.705 0.649", "H 0.375 0.522 -1.295", "H -0.914 1.667 -0.864", "H 0.778 2.239 -0.982", "H 0.694 -1.823 -1.728", "H -0.537 -2.737 -1.806", "H -1.233 -1.236 1.433", "H -0.644 -1.345 -0.012"], "intermediate 1": ["F -0.747 1.178 2.231", "Si 0.317 0.911 1.027", "F 1.439 -0.214 1.379", "F 1.289 2.179 1.506", "C 0.014 1.421 -0.721", "O -0.141 -2.340 -1.206", "O -0.913 -0.660 0.675", "H 0.071 0.564 -1.408", "H -1.002 1.841 -0.803", "H 0.733 2.189 -1.041", "H 0.738 -2.711 -1.024", "H -0.035 -1.858 -2.043", "H -1.154 -1.185 1.456", "H -0.610 -1.313 -0.029"], "saddle 2": ["F 1.572 -1.473 -1.662", "Si 0.426 -0.626 -0.860", "F -0.132 -2.039 -0.126", "F 1.067 0.820 -1.415", "C 0.917 -0.010 0.992", "O -1.014 -0.328 -1.632", "O -1.440 1.122 0.806", "H 0.580 -0.551 1.885", "H 1.841 -0.546 0.684", "H 1.292 0.999 1.220", "H -1.851 1.088 -0.081", "H -1.677 -1.028 -1.534", "H -0.301 0.510 0.725", "H -1.278 2.064 0.997"], "the products' complex": ["F -0.263 0.645 -2.039", "Si -0.253 1.798 -0.944", "F -0.807 3.107 -1.656", "F 1.277 2.105 -0.641", "C 1.620 -1.252 0.183", "O -1.774 -0.814 1.305", "O -1.103 1.477 0.347", "H 2.128 -2.107 0.652", "H 1.338 -0.525 0.959", "H 0.717 -1.603 -0.338", "H -1.172 -1.519 1.014", "H -2.653 -1.092 0.999", "H 2.296 -0.774 -0.541", "H -1.351 0.555 0.699"], "saddle 3": ["F -0.983 2.358 -0.206", "Si -0.297 0.811 -0.358", "F 0.619 -0.839 -0.459", "F 1.038 1.431 -1.084", "C -1.614 0.067 -1.436", "O 1.851 -1.607 1.436", "O -0.196 0.575 1.290", "H -2.031 -0.833 -0.957", "H -1.181 -0.252 -2.398", "H -2.433 0.771 -1.637", "H 2.812 -1.554 1.271", "H 1.311 -1.256 0.562", "H -0.547 1.313 1.810", "H 1.650 -0.986 2.165"], "intermediate 2": ["F -0.371 1.432 1.154", "Si -0.627 -0.104 0.639", "F -2.153 -0.146 1.378", "F 1.044 0.103 -0.247", "C 0.150 -1.494 1.595", "O -1.235 -0.263 -0.902", "O 1.307 1.471 -2.173", "H 0.543 -2.258 0.906", "H -0.563 -1.971 2.282", "H 1.003 -1.118 2.182", "H 0.485 1.446 -2.700", "H -2.200 -0.351 -0.931", "H 1.445 2.401 -1.907", "H 1.172 0.850 -1.277"], "saddle 4": ["F 0.929 -1.098 1.514", "Si 0.611 0.450 0.953", "F 1.988 1.021 1.632", "F 0.337 1.937 0.198", "C 0.862 -0.307 -0.896", "O -0.767 0.536 1.870", "O -1.744 -0.484 -0.802", "H 1.895 0.012 -0.641", "H 0.949 -1.388 -1.064", "H 0.664 0.252 -1.822", "H -2.055 -1.262 -0.302", "H -1.274 1.353 1.760", "H -1.924 -0.678 -1.740", "H -0.471 -0.344 -0.661"]}, "notes_on_the_results": {"doubts": ["For saddle 1: a further imaginary mode of 101i cm⁻¹ remained, though it was pushed along that mode and relaxed again."]}, "run_times": ["search by a learned potential (OrbMol-v2) plus a model of solvation, 3 runs (14 atoms): 910 to 1,017 s each on 16 vCPUs (AMD EPYC).", "convergence of saddles, with the descents to their ends, by B3LYP-D4 in C-PCM water, in PySCF, 17 runs (14 atoms): 26 to 984 s each on 4 vCPUs (AMD EPYC).", "relaxation of the lowest candidates by B3LYP-D4 in C-PCM water, in PySCF, 13 runs (3 to 14 atoms): 16 to 268 s each on 4 vCPUs (AMD EPYC).", "vibrations by B3LYP-D4 in C-PCM water, in PySCF, 14 runs (3 to 14 atoms): 7 to 406 s each on 4 vCPUs (AMD EPYC).", "def2-TZVPD single points in PySCF, in four functionals in SMD water, and in ωB97M-V also in C-PCM and a vacuum, 16 runs (3 to 14 atoms): 18 to 397 s each on 4 vCPUs (AMD EPYC, Intel Xeon).", "search by a learned potential (OrbMol-v2) plus a model of solvation, 5 runs (3 to 8 atoms): 10 to 93 s each on 4 vCPUs (AMD EPYC)."]}